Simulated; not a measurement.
{"formula": "Na3Sc3USe8", "space_group": "R-3m", "property": "magnetic ground state among collinear orders", "method": {"name": "r²SCAN+rVV10", "program": "dft", "known_error": "On compounds of Ce, Yb and the actinides in our tests, it told rightly whether a magnet has a net moment or is an antiferromagnet in 29 of 41, and gave moments to 30 of 43 that have no magnetic order. Its competing phases and elements may have used any of our builds. Put on one zero, their energies agreed within 0.13 meV per atom in nine of ten, but about one magnetic run in fifty ended in another state."}, "notes": ["The moments are spins alone, and a site's is that within a sphere whose radius is about 0.4 of its atom's shortest bond.", "The values with spin–orbit coupling rest on a further run, with no atom moved and the spins started along c. All the others leave it out. A small change in an actinide's spin doesn't show that the coupling matters little.", "A partly filled 5f shell has several states in r²SCAN, and a calculation can end in one that is up to 0.1 eV per atom above the lowest, with another gap and another ranking of the magnetic orders.", "The moments on uranium are the spins alone, without the orbital moment, which opposes the spin and is usually as large or larger. The real moments on uranium, and their order, may be quite different, or they may vanish.", "The fillings of the 5f orbitals in these states weren't compared, so some of the difference between them may not be a coupling of the spins.", "r²SCAN puts the filled 5f levels of uranium too high and the empty ones too low, so the real gap may be much wider than r²SCAN's."], "caution": "Some of these results are doubtful; see the notes after them.", "structure": {"cell": {"a": 7.904, "c": 20.475}, "sites": [["Na", "9d", 0.5, 0, 0.5], ["Sc", "9e", 0.5, 0, 0], ["U", "3a", 0, 0, 0], ["Se", "6c", 0, 0, 0.2596], ["Se", "18h", 0.1601, 0.8399, 0.5914]], "relaxed_in": "r²SCAN+rVV10", "starting_structure": "a calculated one from the Alexandria database"}, "values": {"magnetic_order": "antiferromagnetic", "kind_of_order_is_decided_in_this_method": true, "net_moment_μB_per_formula_unit": 0.0, "site_moments_μB": {"U": [1.97, -1.97]}, "with_spin_orbit": {"sizes_of_spin_moments_μB": {"U": 1.83}}, "without_it_on_the_same_k_points": {"sizes_of_spin_moments_μB": {"U": 1.97}}, "list_of_orders_from_another_structure_or_filling": [{"order": "the ground state's order (spins opposed in half of the U–U pairs at 7.89 Å and none at 8.21 Å)", "energy_meV_per_magnetic_atom": -62}, {"order": "spins opposed in all of the U–U pairs at 7.89 Å and all at 8.21 Å", "energy_meV_per_magnetic_atom": -28}, {"order": "spins opposed in all of the U–U pairs at 7.89 Å and none at 8.21 Å", "energy_meV_per_magnetic_atom": -19.3}, {"order": "spins opposed in none of the U–U pairs at 7.89 Å and all at 8.21 Å", "energy_meV_per_magnetic_atom": -0.3}, {"order": "parallel spins", "energy_meV_per_magnetic_atom": 0}]}, "ground_state": {"method": "r²SCAN+rVV10", "program": "dft", "energy_above_hull_meV_per_atom": 22}, "notes_on_the_results": {"notes": ["By their coarse meshes of k-points, the list's energies can be several meV off.", "The runs in the list of orders had another structure, spin state or filling of the orbitals than the ground state, so their energies don't measure the coupling of its spins.", "Spins are opposed in 2/3 of the U–U pairs at 7.90 Å and in 1/3 at 8.21 Å. The spins form alternating (101) layers, 6.5 Å apart. With its spins parallel, the net moment is 2.00 μB per formula unit, which counts the spin outside the spheres too.", "This is the lowest state found from 12 collinear starts. The list's distances and energies, per U, are from rougher runs with fewer k-points, on one structure close to the final one. With the two compared states relaxed and with the full k-points, this state lies 25 meV per U below parallel spins. In the list, the state at 0 is a metal.", "Parallel spins gain 40 meV per U on leaving the crystal's symmetry, under which the electrons share a degenerate level's orbitals equally. That comes from filling some of those orbitals rather than others, together with the distortion, and mostly from the filling if the atoms hardly move. The comparison of the orders allows for it.", "Spin–orbit coupling, which the search of orders leaves out, splits an f shell's levels by itself, so the real crystal may gain nothing by distorting.", "A distortion to a lower symmetry strains the crystal by up to 0.3%, which is averaged out in the structure that is given."]}}